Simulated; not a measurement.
{"formula": "C14H16FN5O3", "space_group": "P-1", "property": "spin–orbit splittings at the band edges", "method": {"name": "r²SCAN with spin–orbit coupling", "program": "dft", "known_error": "In our tests on 11 semiconductors with no atom heavier than tellurium, r²SCAN's split-off energies were typically 5% under the measured ones (in Carrier and Wei, arXiv:cond-mat/0403409), while its gaps are usually too narrow, and its spin splittings have had only one test against measurement (Sakano et al., arXiv:1205.3005)."}, "notes": ["The bands, and so the gap, were made self-consistent with spin–orbit coupling, with no atom moved.", "The crystal has an inversion, which with time reversal keeps every level twofold, so no band's spins are split.", "Coordinates of k are in the reciprocal axes of the conventional cell.", "The remaining notes are on the crystal's structure and ground state.", "In a crystal of molecules, the gap in r²SCAN+rVV10 was typically 35 to 45% narrower than by G₀W₀ in our tests."], "values": {"r²SCAN_gap_without_the_coupling_eV": 2.52, "r²SCAN_gap_with_the_coupling_eV": 2.52, "valence_top_at": "zone-boundary point k = (0, 0.5, 0)", "conduction_bottom_at": "Γ", "valence_spin_splitting_meV": 0, "valence_spin_splitting_coefficient_α_eV_Å": 0, "conduction_spin_splitting_meV": 0, "conduction_spin_splitting_coefficient_α_eV_Å": 0}, "structure": {"cell": {"a": 7.853, "b": 10.095, "c": 10.482, "alpha": 60.92, "beta": 69.55, "gamma": 72.77}, "sites": [["C", "2i", 0.0651, 0.1758, 0.1889], ["C", "2i", 0.0785, 0.2459, 0.2723], ["C", "2i", 0.1383, 0.2454, 0.032], ["C", "2i", 0.1656, 0.3749, 0.204], ["C", "2i", 0.1913, 0.7578, 0.5361], ["C", "2i", 0.1818, 0.3513, 0.4471], ["C", "2i", 0.2162, 0.3755, 0.9621], ["C", "2i", 0.2305, 0.444, 0.0454], ["C", "2i", 0.2505, 0.5752, 0.2142], ["C", "2i", 0.3052, 0.5871, 0.966], ["C", "2i", 0.3022, 0.6545, 0.0607], ["C", "2i", 0.3264, 0.2157, 0.4934], ["C", "2i", 0.3235, 0.357, 0.5091], ["C", "2i", 0.3681, 0.8001, 0.0048], ["H", "2i", 0.0447, 0.3403, 0.5201], ["H", "2i", 0.083, 0.0104, 0.8656], ["H", "2i", 0.0459, 0.9954, 0.6212], ["H", "2i", 0.1265, 0.9166, 0.1635], ["H", "2i", 0.2024, 0.6429, 0.545], ["H", "2i", 0.2474, 0.8353, 0.4202], ["H", "2i", 0.2667, 0.4284, 0.8408], ["H", "2i", 0.2646, 0.7504, 0.6112], ["H", "2i", 0.263, 0.621, 0.2843], ["H", "2i", 0.2805, 0.1152, 0.5922], ["H", "2i", 0.2747, 0.3554, 0.6202], ["H", "2i", 0.4235, 0.8216, 0.794], ["H", "2i", 0.4204, 0.1012, 0.7428], ["H", "2i", 0.4356, 0.1967, 0.4039], ["H", "2i", 0.4328, 0.424, 0.4324], ["H", "2i", 0.4626, -0.0132, 0.1302], ["O", "2i", -0.0001, 0.1798, 0.4243], ["O", "2i", 0.3669, 0.6447, 0.8258], ["O", "2i", 0.3778, 0.8474, 0.0917], ["N", "2i", 0.0084, 0.0566, 0.7878], ["N", "2i", 0.0261, 0.9477, 0.7346], ["N", "2i", 0.1897, 0.4396, 0.2871], ["N", "2i", 0.4161, 0.8785, 0.8546], ["N", "2i", 0.5095, 1.0045, 0.7862], ["F", "2i", 0.1251, 0.1856, 0.9452]], "relaxed_in": "r²SCAN+rVV10", "starting_structure": "a measured one from the Crystallography Open Database"}, "ground_state": {"method": "r²SCAN+rVV10", "program": "dft", "energy_above_hull_meV_per_atom": 309, "magnetic_order": "none"}, "notes_on_the_results": {"notes": ["Without the coupling, neither edge is a threefold level that lies clear of the other bands, so no split-off energy is given.", "The remaining notes are on the crystal's structure and ground state.", "Its volume ends 7% smaller than in the measured structure from which it began. The calculation leaves out thermal and zero-point expansion."]}, "run_times": {"this_property": ["r²SCAN single point, 2 runs (78 atoms): 12 s (3×3×3 k-mesh) and 20 s (64 k-points) on 16 vCPUs (AMD EPYC).", "r²SCAN single point with band energies, 2 runs (78 atoms, 3×3×3 k-mesh): 25 s (bands at 64 k-points) and 56 s (bands at 14 k-points) on 16 vCPUs.", "r²SCAN+SOC single point with band energies (78 atoms, 3×3×3 k-mesh, with a search for the band edges over many further k-points): 34 s on 16 vCPUs (AMD EPYC).", "Together these used 39 vCPU-minutes."]}}